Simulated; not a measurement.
{"formula": "NaCu3F8", "space_group": "C2/m", "property": "relaxed structure and formation energy", "method": {"name": "r²SCAN", "program": "dft", "known_error": "On oxides and halides in our tests, it missed measured formation enthalpies by 0.07 eV per atom and volumes by 1% on average. Its competing phases and elements may have used any of our builds. Put on one zero, their energies agreed within 0.13 meV per atom in nine of ten, but about one magnetic run in fifty ended in another state."}, "notes": ["The hull is built from a list of measured and predicted phases of these elements, in the same method. Most of those were relaxed by a learned potential and then loosely by DFT, which in a few left the potential's cell as it was.", "In our tests the cohesive energies of 22 transition metals missed by 0.4 eV per atom on average, and a compound carries its elements' errors in proportion.", "A label such as Cu1 counts that element's sites, in the structure's order.", "The formation energy is relative to bcc Na, fcc Cu and F₂ molecules.", "Its gap is called direct or indirect in the zone of the magnetic cell, which is twice as large as the crystal's primitive cell and folds its bands.", "r²SCAN can choose the wrong magnetic order, or give one to a crystal that really has none."], "caution": "Some of these results are doubtful; see the notes after them.", "structure": {"cell": {"a": 9.249, "b": 6.344, "c": 4.744, "beta": 93.27}, "sites": [["Na", "2a", 0, 0, 0], ["Cu", "2b", 0, 0.5, 0], ["Cu", "4f", 0.25, 0.25, 0.5], ["F", "4i", 0.3466, 0, 0.2515], ["F", "4i", 0.1588, 0, 0.6364], ["F", "8j", 0.097, 0.2822, 0.2167]], "relaxed_in": "r²SCAN", "before_relaxation": {"source": "a calculated one from the Alexandria database", "space_group": "C2/m", "cell": {"a": 7.961, "b": 7.026, "c": 5.719, "beta": 110.32}, "sites": [["Na", "2a", 0, 0, 0], ["Cu", "2b", 0, 0.5, 0], ["Cu", "4f", 0.25, 0.25, 0.5], ["F", "4i", 0.2409, 0, 0.3706], ["F", "4i", 0.2483, 0, 0.8704], ["F", "8j", 0.0222, 0.2898, 0.2534]]}}, "values": {"formation_energy_eV_per_atom": -2.018, "energy_above_hull_meV_per_atom": 0, "cohesive_energy_eV_per_atom": 3.67, "band_gap_eV": 0.07, "gap_is_direct": false, "least_direct_gap_eV": 0.17, "density_g_per_cm3": 4.37, "volume_Å3_per_atom": 11.58, "magnetic_order": "antiferromagnetic", "kind_of_order_is_decided_in_this_method": null, "net_moment_μB_per_formula_unit": 0.0, "dimensions_of_bonding": 3, "is_polar": false, "nearest_neighbours_Å": {"Cu–F": 1.91, "Na–F": 2.23}, "neighbours": {"Na": "6 F (4 at 2.23 and 2 at 2.33 Å) [NaF₆ octahedron, angles 73 to 107°]", "Cu1": "6 F at 1.91 Å [CuF₆ octahedron]", "Cu2": "6 F (2 at 1.91, 2 at 1.93 and 2 at 2.20 Å) [CuF₆ octahedron, uneven bonds, angles 78 to 102°]", "F1": "3 Cu (1 at 1.91 and 2 at 2.20 Å)", "F2": "2 Cu at 1.93 Å (111° apart) and 1 Na at 2.33 Å", "F3": "2 Cu at 1.91 Å (140° apart) and 1 Na at 2.23 Å"}, "shortest_distances_of_other_pairs_Å": {"Na–Cu": 3.17, "Cu–Cu": 3.17}, "lowest_mixture_of_other_formulas": [{"formula": "NaCu2F6", "space_group": "C2/m", "share_of_atoms": 0.75, "formation_energy_eV_per_atom": -2.055, "structure_is_from": "Alexandria"}, {"formula": "CuF2", "space_group": "P2_1/c", "share_of_atoms": 0.25, "formation_energy_eV_per_atom": -1.833, "structure_is_from": "the Materials Project"}], "energy_above_that_mixture_meV_per_atom": -19}, "notes_on_the_results": {"notes": ["A learned potential took the first steps in at least one of the crystal's relaxations, and DFT finished the one that gave this structure. No distortion of lower symmetry was looked for, except any that an order of spins or orbitals brings, so the crystal may be unstable against one.", "The crystal's relaxation moved far from the starting structure.", "Through its 6 F, Na shares edges with 2 Cu, and corners with 8 Cu. Through its 6 F, Cu1 shares edges with 2 Na, and corners with 8 Cu (Cu–F–Cu 133 to 140°). Through its 6 F, Cu2 shares edges with 2 Cu, and corners with 4 Na and 4 Cu (Cu–F–Cu 133 to 140°).", "Another structure of this formula, one from Alexandria in space group C2/m too but with its atoms arranged differently, lies 49 meV per atom above the crystal.", "Without a U, the gap in r²SCAN of a compound with moments on an open d shell can be several times too narrow."]}, "run_times": {"relaxation_and_ground_state": ["The learned potential PET-MAD, first guess at the structure, which DFT may not use (12 atoms): 14 s on 4 vCPUs (AMD EPYC).", "r²SCAN single point, 9 runs (12 atoms): from 11 s (147 k-points, light settings) to 27 s (147 k-points, spin-polarised, light settings) on 4 vCPUs (Intel Xeon), summing to 2.8 min.", "r²SCAN single point, 41 runs (spin-polarised): from 8 s (24 atoms, 5×5×5 k-mesh, light settings) to 48 s (24 atoms, 126 k-points, light settings) on 16 vCPUs, summing to 13 min.", "r²SCAN relaxation, 12 runs (spin-polarised): from 16 s (12 atoms, 147 k-points, 4 steps) to 1.8 min (12 atoms, 147 k-points, 25 steps) on 16 vCPUs, summing to 8.8 min.", "r²SCAN single point, 19 runs (spin-polarised): from 37 s (12 atoms, 192 k-points, light settings) to 2.1 min (24 atoms, 96 k-points, light settings) on 4 vCPUs (Intel Xeon), summing to 25 min.", "r²SCAN single point, 3 runs (spin-polarised): from 72 s (24 atoms, 384 k-points) to 5.9 min (24 atoms, 840 k-points) on 16 vCPUs (Intel Xeon), summing to 8.8 min.", "r²SCAN relaxation, 4 runs (24 atoms, spin-polarised): from 58 s (384 k-points, 2 steps) to 3.4 min (180 k-points, 9 steps) on 16 vCPUs (Intel Xeon), summing to 8.1 min.", "r²SCAN single point with band energies, 4 runs (24 atoms, 384 k-points, spin-polarised): from 2.4 min (bands at 251 k-points) to 15 min (bands at 45 k-points) on 16 vCPUs (Intel Xeon), summing to 24 min.", "Together these used 19 vCPU-hours."]}}